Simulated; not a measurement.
{"formula": "MoFeGa", "space_group": "P-62m", "property": "magnetic ordering temperature, exchange couplings and magnons", "method": {"name": "r²SCAN linear response, with a classical Monte Carlo", "program": "The DFT code and UppASD 6.0.2"}, "notes": ["The spins are turned slightly, with all the electrons free to relax, and the energy is mapped on E = −Σ J e·e over pairs of unit vectors, so a positive J favours parallel spins.", "The response is on a k-mesh of 441 points, with 192 empty bands and a smearing of 0.1 eV.", "The model leaves out anisotropy, which can hold a collinear order against a small gain.", "The Curie–Weiss temperature is much rougher than an ordering temperature, and can have the wrong sign where couplings compete.", "A coupling's neighbours are the number of such pairs that an atom of its first site has, on average.", "An element's sites are numbered as they come in the structure.", "The remaining notes are on the crystal's structure and ground state.", "r²SCAN puts the magnetic metals Cr, Fe and Co too low in energy beside many of their compounds, so one that has been made can seem unstable, most of all where that element is among its competing phases.", "r²SCAN can give a metal moments that are too large, or that the real one lacks, and can choose the wrong order."], "caution": "Some of these results are doubtful; see the notes after them.", "values": {"neel_temperature_K": null, "mean_field_temperature_K": null, "curie_weiss_temperature_K": -1350, "model_keeps_the_order": false, "magnon_bandwidth_meV": null, "mean_spins_with_what_they_induce_μB": {"Fe1": 1.98, "Fe2": 1.56}, "chief_couplings": [{"pair": "Fe1–Fe1", "distance_Å": 2.78, "neighbours": 2, "spins": "opposed", "J_meV": -90.6}, {"pair": "Fe2–Fe2", "distance_Å": 2.78, "neighbours": 2, "spins": "opposed", "J_meV": -54.8}, {"pair": "Fe2–Fe2", "distance_Å": 4.12, "neighbours": 3, "spins": "parallel", "J_meV": -9.1}, {"pair": "Fe2–Fe2", "distance_Å": 4.98, "neighbours": 6, "spins": "opposed", "J_meV": -11.1}, {"pair": "Fe2–Fe2", "distance_Å": 5.57, "neighbours": 2, "spins": "parallel", "J_meV": -20.5}, {"pair": "Fe1–Fe2", "distance_Å": 4.35, "neighbours": 6, "spins": "opposed", "J_meV": -14.3}, {"pair": "Fe1–Fe2", "distance_Å": 4.35, "neighbours": 6, "spins": "parallel", "J_meV": -9.4}]}, "structure": {"cell": {"a": 7.143, "c": 2.785}, "sites": [["Mo", "3f", 0.3575, 0, 0], ["Fe", "1a", 0, 0, 0], ["Fe", "2d", "1/3", "2/3", 0.5], ["Ga", "3g", 0.696, 0, 0.5]], "relaxed_in": "r²SCAN", "starting_structure": "a calculated one from the Alexandria database"}, "ground_state": {"method": "r²SCAN", "program": "dft", "energy_above_hull_meV_per_atom": 186, "magnetic_order": "antiferromagnetic"}, "notes_on_the_results": {"notes": ["In this calculation it is a metal. The moment on Mo (0.23 μB) counts as induced, and not as a spin.", "All of one atom's couplings add up to: Fe1 +236, Fe2 +152 meV. In such a sum each counts as positive where it favours this order. The model fades them out between 7 and 14 Å, and each sum is of the faded ones, though the chief couplings are given whole. Pairs that the crystal's symmetry relates have different couplings in this order, which no Heisenberg model on a rigid lattice would give. One cause may be that the order strains the cell, so that the pairs' lengths differ from those listed by up to 0.03 Å. The couplings are therefore averaged for all but the magnons, and then add up to: Fe1 +192, Fe2 +129 meV. In the model, parallel spins lie 252 meV per spin above this order, with the structure held.", "Cooled in UppASD, the model ends in a spiral or canted state, 4.9 meV per spin below this order. That gain is 6.2% of the cooled state's energy. In that state the Fe1–Fe2 pairs at 4.35 Å that are parallel in this order have a mean cosine of −0.22, and the Fe1–Fe2 pairs at 4.35 Å that are opposed in this order have a mean cosine of −0.22.", "In a classical Monte Carlo (UppASD) the cooled state orders at 353 K, against 743 K in mean field. Since that state isn't the collinear order that was calculated, neither of its temperatures is given as a value. Couplings from small turns may not hold so far from the calculated order, so they suggest only that turning some spins would lower it.", "The remaining notes are on the crystal's structure and ground state.", "In its magnetic order, a distortion shifts atoms by up to 0.08 Å, which is averaged out in the structure that is given."]}, "run_times": {"this_property": ["r²SCAN single point (18 atoms, 80 k-points, spin-polarised, light settings): 10 s on 4 vCPUs (AMD EPYC).", "r²SCAN single point with exchange couplings (18 atoms, 441 k-points, spin-polarised): 65 min on 16 vCPUs (AMD EPYC).", "UppASD, classical Heisenberg Monte Carlo temperature scan with the model's ground state and spin waves (6 spins and 834 couplings per cell, supercells of some thousands of spins): 25 s on 16 vCPUs (Intel Xeon).", "Together these used 17 vCPU-hours."]}}